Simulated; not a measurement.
{"film": "amorphous In–Ga–Zn oxide (In:Ga:Zn = 4:2:3)", "defect": "an oxygen vacancy", "method": "Plane-wave PAW DFT in VASP 6.6.1, with the potentials In_d, Ga_d_GW, Zn, O and H, at 450 eV, in a periodic amorphous cell of about 72 metal atoms, made self-consistent at the one k-point (¼, ¼, ¼). Each run begins with a rough one in PBEsol, which in a charged cell gives a BRMIX warning, as it starts from neutral atoms. Every run is a single point at a structure that r²SCAN relaxed in our DFT code, in a cell that a learned potential had quenched. A defect's structure is a minimum from a search about one site. It needn't be the lowest there, nor its charge the stable one. The cell has one defect for about 100 O, and a uniform background cancels any charge. Its O are matched to the perfect film's by the least movement, which also names any vacant site, and a distance from the defect is from the nearest of that site and its H. The O K edge is the absorption of X-rays by one O's 1s electron, in the dipole approximation, as the mean of three polarisations. The cell is made self-consistent, without spin, with a whole 1s electron or half of one taken from that O and from the cell, in the meta-GGA r²SCAN or LAK. With that density held, the empty levels are found at four special k-points. A line's energy is its level, plus the cost in total energy of the whole hole in the same functional, plus one constant for each method, which puts crystalline ZnO's highest peak at 537.6 eV, the median of seven published spectra, which span 1.1 eV. Lines are Gaussians, 1 eV wide at half height, and there are no vibrations or excitations of a second electron. Everything is for 528 to 548 eV. The edge is where the cross-section first reaches 0.25 Mb, the mean energy is weighted by it, and a peak is a maximum that stands out by 3% of the highest. An initial-state shift is the depth of r²SCAN's 1s level with no hole, less the mean in the perfect cell. For that, the levels of the half of the atoms that lie furthest from the defect are aligned with the perfect cell's. The O is the hydroxyl's, or at a vacancy the one within 4 Å whose level the vacancy changes most, up or down. It's compared with the O at the same site of the perfect film. A film's spectrum would be the mean over all its O. In, Ga and Zn count as bonded to O within 2.65, 2.35 and 2.5 Å, and to H within 2.45, 2.2 and 2.25, and H to O within 1.3.", "film's_making": "The film is modelled by 6 cubic, periodic and stoichiometric cells of 168 atoms, with no surface and no hydrogen of their own. A learned potential cooled each from a melt, at 10 K/ps from 1,900 to 700 K, at no pressure. 2 more of this film's cells were dropped for beginning to crystallise. r²SCAN relaxed the cells to zero pressure, though a cube keeps a shear stress of about 1 GPa, and aged them: it put a vacancy (neutral, and +2) or a proton at each O, or a hydride beside each metal atom, relaxed, undid that and relaxed again, and kept any form that was over 0.04 eV lower with no O–O or metal–metal bond. A wider search can still find lower ones. A sputtered or ALD film isn't made so, and its structure may differ.", "known_errors": "At three sites in r²SCAN with a whole hole, a 3×3×3 mesh in place of the four k-points changed the cross-section by 1% on average, and moved the edge and peaks by at most 0.1 eV, though a faint peak can come or go. No larger cell was tried, and no second code has repeated a spectrum.", "lab_check": "Six measured peaks of crystalline β-Ga₂O₃, In₂O₃ and Mg(OH)₂ were compared with our nearest ones. On the scale that we had fixed beforehand, from the highest peaks of ZnO and MgO, r²SCAN's with a whole hole were 1.0 eV off on average, or 30% of the peaks' spacing, which misses our bar of 15%. That matched different peaks of MgO, so after seeing the spectra we set the scale here on ZnO alone. On it the miss is 0.5 eV (15%) with a whole hole in either functional, which is no fresh test. Half a hole does as well on the oxides, but gives no separate first peak in the hydroxide. The heights weren't checked, and we found no measured spectrum of a film like these or of a defect.", "series": "O K edges: oxygen vacancies in amorphous In–Ga–Zn oxide (In:Ga:Zn = 4:2:3)", "cell": {"name": "cell 3, site 149", "atoms_with_no_defect": "In32 Ga16 Zn24 O96", "side_Å": 13.0, "film's_density_g/cm³": 6.04}, "charge": "0", "metals_about_the_vacant_site_in_the_perfect_film": "In3Zn", "atoms_within_4_Å_of_the_defect_or_described_below,_by_their_numbers_in_this_cell,_xyz_in_Å": "the vacant site: 0.00 0.00 0.00; Zn 69: -1.01 -1.46 0.00; In 17: 0.16 -0.15 -2.07; O 140: 1.29 1.86 0.89; In 3: -0.58 2.48 0.27; O 151: 0.50 2.03 -1.61; In 19: 1.76 0.23 2.04; O 108: -1.17 -1.92 1.89; Ga 37: 2.19 2.04 -0.75; O 137: 1.81 -1.87 1.82; O 157: 2.90 0.46 -1.28; O 158: -2.45 2.07 -0.59; O 92: -0.07 0.70 3.21; O 121: -3.11 -1.07 -0.12; Zn 55: -2.92 0.32 -1.54; Zn 60: -1.66 -0.37 2.94; O 126: -1.04 -3.24 -0.85; O 165: -1.85 -0.20 -3.06; O 97: 1.15 -2.02 -3.01; O 103: -3.19 0.55 2.26", "about_this_form": ["In r²SCAN this form's highest filled level lies 0.3 to 0.7 eV under the conduction edge. ", "The perfect film here is a lower form of the cell, to which the search for this defect led."], "O": "atom 140", "is": "the most changed O within 4 Å", "neighbours_(and_how_many_O_each_metal_has)": "Ga at 1.88 Å (4 O), In at 2.05 Å (5 O), In at 2.06 Å (5 O)", "from_the_defect_Å": 2.43, "in_the_perfect_film": "Ga at 1.86 Å (4 O), In at 2.10 Å (6 O), In at 2.11 Å (6 O)", "moved_from_there_Å": 0.34, "initial-state_shift_in_r²SCAN_eV": 0.09, "of_which_the_change_from_the_perfect_film_eV": 0.54, "absorption_in_the_perfect_film": {"cross-section_in_Mb_at_every_0.5_eV_from_528_eV": {"r²SCAN, whole hole": "0.00 0.00 0.00 0.00 0.01 0.05 0.10 0.20 0.38 0.62 0.86 0.94 0.87 0.71 0.59 0.60 0.64 0.69 0.75 0.72 0.72 0.85 0.92 0.77 0.61 0.56 0.52 0.46 0.41 0.39 0.37 0.37 0.35 0.32 0.31 0.29 0.28 0.30 0.30 0.29 0.30", "r²SCAN, half a hole": "0.00 0.00 0.00 0.01 0.04 0.08 0.14 0.25 0.40 0.59 0.81 0.90 0.84 0.73 0.66 0.66 0.72 0.79 0.80 0.77 0.88 1.09 1.12 0.95 0.85 0.80 0.71 0.59 0.54 0.52 0.50 0.45 0.40 0.38 0.36 0.33 0.35 0.35 0.32 0.32 0.35", "LAK, whole hole": "0.00 0.00 0.00 0.00 0.02 0.05 0.11 0.21 0.38 0.62 0.85 0.91 0.81 0.67 0.59 0.63 0.66 0.69 0.70 0.66 0.68 0.80 0.87 0.76 0.61 0.55 0.51 0.45 0.41 0.39 0.38 0.38 0.35 0.32 0.30 0.28 0.27 0.29 0.29 0.28 0.29"}, "peaks_in_eV_(and_Mb)": {"r²SCAN, whole hole": "533.5 (0.94), 537.1 (0.75), 538.9 (0.92)", "r²SCAN, half a hole": "533.5 (0.90), 538.8 (1.14)", "LAK, whole hole": "533.4 (0.91), 536.8 (0.70), 538.9 (0.87)"}, "edge_eV": {"r²SCAN, whole hole": 531.66, "r²SCAN, half a hole": 531.49, "LAK, whole hole": 531.63}, "mean_energy_eV": {"r²SCAN, whole hole": 538.36, "r²SCAN, half a hole": 538.62, "LAK, whole hole": 538.36}}, "absorption_with_the_defect": {"cross-section_in_Mb_at_every_0.5_eV_from_528_eV": {"r²SCAN, whole hole": "0.00 0.00 0.00 0.00 0.00 0.02 0.10 0.29 0.51 0.67 0.70 0.63 0.62 0.77 0.88 0.75 0.62 0.62 0.70 0.70 0.63 0.61 0.66 0.69 0.64 0.59 0.52 0.48 0.46 0.49 0.50 0.48 0.47 0.43 0.36 0.29 0.26 0.26 0.29 0.31 0.31", "r²SCAN, half a hole": "0.00 0.00 0.00 0.00 0.01 0.06 0.18 0.36 0.56 0.67 0.68 0.63 0.66 0.82 0.88 0.77 0.67 0.75 0.83 0.79 0.75 0.77 0.83 0.85 0.80 0.72 0.63 0.58 0.58 0.62 0.64 0.62 0.58 0.50 0.40 0.33 0.32 0.33 0.34 0.34 0.34", "LAK, whole hole": "0.00 0.00 0.00 0.00 0.00 0.03 0.13 0.32 0.52 0.66 0.67 0.61 0.62 0.76 0.86 0.74 0.62 0.63 0.67 0.63 0.56 0.57 0.62 0.65 0.64 0.59 0.51 0.47 0.45 0.47 0.49 0.49 0.48 0.43 0.35 0.28 0.25 0.26 0.29 0.30 0.30"}, "peaks_in_eV_(and_Mb)": {"r²SCAN, whole hole": "532.8 (0.70), 534.9 (0.88), 537.2 (0.71), 539.4 (0.69), 542.9 (0.50)", "r²SCAN, half a hole": "532.8 (0.69), 534.9 (0.88), 537.0 (0.83), 539.3 (0.85), 542.9 (0.64)", "LAK, whole hole": "532.8 (0.68), 534.9 (0.86), 537.0 (0.67), 539.5 (0.65), 543.0 (0.49)"}, "edge_eV": {"r²SCAN, whole hole": 531.4, "r²SCAN, half a hole": 531.21, "LAK, whole hole": 531.33}, "mean_energy_eV": {"r²SCAN, whole hole": 538.56, "r²SCAN, half a hole": 538.75, "LAK, whole hole": 538.53}}, "change_from_the_perfect_film_eV": {"edge": {"r²SCAN, whole hole": -0.25, "r²SCAN, half a hole": -0.28, "LAK, whole hole": -0.3}, "mean energy": {"r²SCAN, whole hole": 0.2, "r²SCAN, half a hole": 0.13, "LAK, whole hole": 0.18}}, "run_times": ["r²SCAN ground state, with core levels and field gradients, in VASP, 2 runs (167 to 168 atoms): 714 to 880 s each on 16 vCPUs (AMD EPYC).", "r²SCAN single point with a core hole, and its absorption at that density, in VASP, 2 runs (167 to 168 atoms): 2,329 to 2,383 s each on 16 vCPUs (AMD EPYC).", "r²SCAN single point with half a core hole, and its absorption at that density, in VASP, 2 runs (167 to 168 atoms): 2,694 to 2,978 s each on 16 vCPUs (AMD EPYC).", "LAK single point with a core hole, and its absorption at that density, in VASP, 2 runs (167 to 168 atoms): 2,437 to 2,838 s each on 16 vCPUs (AMD EPYC, Intel Xeon).", "LAK ground state, with core levels and field gradients, in VASP, 2 runs (167 to 168 atoms): 704 to 790 s each on 16 vCPUs (AMD EPYC, Intel Xeon)."]}